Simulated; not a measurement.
{"material": "amorphous Zr₅₁Al₂₈Si₂₁", "nominal_atomic_percent": {"Al": 28.0, "Si": 21.0, "Zr": 51.0}, "how_its_cells_were_made": "The learned potential PET-MAD-S 1.6 cooled 6 melts of about 100 atoms (starting temperature 2400 to 2800 K) at 26 to 31 K/ps, with its pressure corrected to DFT's, to 45% of their starting temperature, and then to 300 K in a few ps. VASP, in r²SCAN at one k-point, without spin, then relaxed each glass's atoms and volume at 0 K. So fast a quench leaves more disorder than a real glass has, and the composition may really crystallise or unmix.", "cell": "Number 3 of 6. One cell's values scatter about the glass's.", "atoms_in_the_cell": {"Al": 28, "Si": 21, "Zr": 51}, "structure": {"method": "A learned potential's quench, relaxed in r²SCAN by VASP.", "cubic_cell_side_angstrom": 12.448, "positions_angstrom": {"Al": [[9.89, 5.0, 8.22], [2.94, 12.08, 3.78], [4.67, 7.0, 9.47], [0.5, 0.99, 8.66], [1.54, 10.12, 5.55], [8.86, 7.27, 3.45], [1.35, 2.8, 1.08], [4.63, 4.3, 6.33], [8.37, 0.93, 11.04], [11.62, 11.31, 5.1], [6.99, 1.94, 4.72], [8.48, 0.55, 8.45], [4.43, 7.13, 6.75], [7.04, 11.97, 6.0], [4.83, 8.64, 11.74], [2.57, 10.06, 12.41], [0.96, 7.38, 3.38], [10.92, 0.72, 7.12], [6.36, 2.55, 7.32], [0.3, 5.8, 5.78], [2.02, 3.55, 5.8], [7.12, 5.99, 1.81], [0.15, 5.31, 10.04], [6.82, 5.72, 10.5], [11.1, 6.1, 2.94], [5.98, 1.71, 11.04], [2.61, 2.39, 8.06], [11.22, 2.73, 4.93]], "Si": [[2.76, 5.05, 10.8], [5.52, 1.47, 1.26], [9.53, 5.98, 0.99], [2.54, 12.19, 7.6], [8.7, 8.05, 6.11], [12.05, 1.14, 12.43], [6.15, 9.64, 4.68], [0.52, 8.23, 0.86], [7.34, 4.34, 5.29], [0.39, 9.57, 10.01], [7.83, 10.45, 0.84], [5.01, 10.11, 9.7], [10.96, 11.15, 2.76], [7.74, 1.72, 2.26], [10.49, 9.51, 9.3], [3.17, 4.84, 2.02], [4.89, 6.48, 2.78], [9.76, 10.06, 11.79], [3.61, 1.32, 10.54], [1.86, 7.62, 6.25], [3.93, 10.43, 2.01]], "Zr": [[9.08, 2.78, 6.66], [6.92, 5.56, 7.64], [4.82, 6.0, 0.05], [11.2, 7.68, 11.39], [6.46, 9.13, 7.41], [0.05, 10.83, 7.73], [7.77, 10.63, 10.12], [7.94, 7.85, 12.08], [1.29, 2.69, 10.7], [3.04, 7.81, 1.52], [5.69, 3.81, 2.94], [5.91, 12.08, 3.18], [3.08, 2.4, 3.27], [2.35, 5.49, 8.06], [9.48, 10.55, 7.08], [2.24, 11.55, 10.17], [8.65, 10.16, 3.98], [5.18, 0.14, 8.63], [12.23, 3.59, 7.6], [10.91, 12.03, 10.16], [10.64, 2.62, 10.3], [11.08, 3.63, 0.93], [9.88, 5.61, 5.63], [9.76, 5.29, 10.87], [4.29, 1.34, 5.8], [2.65, 0.3, 0.81], [6.18, 8.75, 2.09], [3.64, 8.74, 4.3], [2.85, 9.17, 8.2], [2.01, 7.66, 10.86], [10.37, 8.83, 1.66], [9.59, 0.08, 0.93], [6.48, 6.81, 4.82], [7.88, 3.24, 9.49], [4.75, 3.74, 9.42], [8.73, 7.59, 8.89], [4.31, 10.92, 6.1], [8.95, 3.99, 3.2], [11.23, 8.46, 4.99], [12.29, 10.84, 0.18], [1.08, 0.96, 5.67], [1.1, 10.16, 2.74], [9.44, 0.59, 4.32], [0.05, 0.92, 2.73], [7.63, 3.63, 0.14], [0.56, 4.21, 3.39], [3.92, 3.2, 0.05], [0.99, 5.61, 0.49], [3.05, 5.76, 4.56], [5.38, 11.49, 12.18], [12.06, 7.45, 8.11]]}}, "density": {"method": "The volume that VASP's r²SCAN gave after the learned potential's quench.", "known_error": "Against 31 measured amorphous metals it was 3% high on average, and its root-mean-square error in a change was 9%.", "g_per_cm3": 5.16}, "resistivity": {"method": "Calculated by the Kubo–Greenwood formula, in r²SCAN without spin, by our plane-wave PAW DFT code, at 500 eV on a shifted 3×3×3 mesh. The formula's delta function is broadened to a half-width of 0.1 eV at 1/e of its height. The conductivity is averaged over the axes. The structure is VASP's relaxed one, with no thermal motion, so the temperature enters only by the Fermi function. Spin–orbit coupling, localisation beyond the cell, and a real sample's impurities, voids and surfaces are left out.", "known_error": "It narrowly missed our bar on 93 measured amorphous metals with under 40% of Mn, Fe and Co. It was about 10% low on average, and the root-mean-square error of the logarithm was 26% (32% among films), against 53% for one constant. By a split made afterwards, the 71 that are based on transition metals give 21% against 28%, with 83% of clearly different pairs in the right order, where our bar is 85%. All ten that measure over 300 µΩ cm came out at 0.4 to 0.7 of that. Only one of the 93 held nitrogen, and none was a boride or phosphide of an early transition metal.", "cautions": ["Some of these results are doubtful; see the notes after them."], "at_300_k_microohm_cm": 240.0, "at_other_broadenings_microohm_cm": {"0.05 eV": 248.0, "0.2 eV": 224.0, "0.4 eV": 208.0}, "notes_on_the_results": {"cautions": ["In this cell, the program found no broadening at which the conductivity is level at 300 K.", "The ten checked alloys that were calculated at over 200 µΩ cm came out at 0.5 to 1.4 of their measured values, and mostly too low."]}}, "density_of_states": {"method": "Our sums over the same levels, in r²SCAN without spin, by our plane-wave PAW DFT code, each broadened by exp(−x²/s²) with s = 0.15 eV, and counting both spins.", "known_error": "It wasn't checked against measurements. A measured Sommerfeld coefficient is larger than the bare one, by the electrons' coupling to vibrations and spins.", "at_the_fermi_level_per_ev_and_atom": 0.57}, "run_times": ["r²SCAN ground state and Kubo–Greenwood sums in our DFT code (100 atoms): 142 s on 16 vCPUs (AMD EPYC)."]}